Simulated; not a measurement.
{"material": "amorphous B₅₃Mg₄₇ oxynitride with 45% N", "nominal_atomic_percent": {"B": 26.07, "Mg": 23.12, "N": 22.86, "O": 27.94}, "how_its_cells_were_made": "The learned potential PET-MAD-S 1.6 cooled 6 melts of about 101 atoms (starting temperature 2700 to 3400 K) at 75 to 93 K/ps, with its pressure corrected to DFT's, to 45% of their starting temperature, and then to 300 K in a few ps. VASP, in r²SCAN+rVV10 without spin, then relaxed each glass's atoms and volume at 0 K. Springs kept the hot anions from pairing. So fast a quench leaves more disorder than a real glass has, and the composition may really crystallise or unmix.", "caution": "Some of these results are doubtful; see the notes after them.", "cell": "Number 1 of 6. One cell's values scatter about the glass's.", "atoms_in_the_cell": {"B": 27, "Mg": 23, "N": 23, "O": 29}, "structure": {"method": "A learned potential's quench, last relaxed in r²SCAN+rVV10 by our DFT code.", "cubic_cell_side_angstrom": 10.312, "positions_angstrom": {"B": [[8.25, 9.65, 5.96], [1.53, 5.96, 5.48], [0.96, 5.95, 9.09], [9.8, 3.06, 7.65], [7.79, 7.34, 7.06], [1.36, 9.12, 0.98], [8.19, 1.15, 3.23], [8.81, 2.2, 0.17], [6.32, 4.69, 4.23], [3.03, 2.69, 2.05], [5.81, 1.67, 8.12], [9.63, 9.64, 3.93], [5.96, 8.55, 0.97], [1.97, 10.2, 8.37], [3.2, 1.84, 5.49], [2.99, 6.56, 7.27], [6.89, 4.1, 0.21], [6.49, 9.61, 6.79], [3.07, 5.07, 9.72], [2.41, 7.69, 4.13], [1.6, 3.73, 2.7], [5.98, 7.06, 2.99], [9.77, 5.51, 2.57], [5.0, 2.52, 0.31], [5.38, 7.44, 7.14], [0.02, 7.32, 4.04], [9.31, 5.6, 7.83]], "Mg": [[8.21, 6.75, 10.27], [5.26, 5.69, 8.87], [3.61, 4.8, 4.38], [8.67, 9.56, 1.27], [3.69, 9.67, 6.1], [6.66, 10.26, 9.63], [3.62, 8.47, 2.19], [4.7, 5.23, 1.74], [9.2, 5.12, 5.44], [6.17, 1.88, 5.25], [1.98, 5.97, 1.6], [3.79, 0.47, 10.08], [2.23, 4.11, 6.91], [5.52, 2.56, 2.6], [0.28, 0.88, 6.37], [3.39, 7.93, 9.45], [2.43, 0.46, 3.69], [1.65, 2.88, 9.56], [10.05, 0.65, 9.22], [0.15, 8.16, 6.76], [7.03, 4.37, 6.99], [9.93, 4.43, 0.39], [0.53, 1.12, 1.69]], "N": [[9.01, 4.24, 7.43], [9.85, 5.94, 9.14], [2.87, 6.84, 3.14], [10.21, 2.34, 0.2], [5.67, 8.17, 2.34], [5.71, 3.63, 0.87], [9.55, 9.67, 5.36], [6.54, 6.61, 7.31], [0.49, 4.56, 2.46], [2.87, 5.91, 6.04], [5.32, 1.7, 9.47], [1.66, 5.07, 10.02], [1.81, 2.25, 2.77], [7.77, 8.83, 7.06], [5.98, 5.8, 3.37], [4.17, 7.07, 7.82], [7.21, 8.56, 0.31], [3.92, 1.95, 1.2], [7.09, 1.77, 3.39], [9.05, 6.68, 6.87], [9.29, 0.36, 2.97], [3.04, 4.14, 2.37], [1.12, 7.29, 4.96]], "O": [[1.97, 0.9, 9.31], [2.06, 9.9, 1.91], [9.52, 6.23, 3.8], [7.09, 0.07, 5.65], [0.76, 9.82, 7.81], [3.15, 9.58, 8.13], [3.57, 4.28, 8.73], [8.08, 3.41, 0.18], [0.81, 4.84, 5.52], [5.38, 8.7, 6.47], [2.93, 8.97, 4.39], [0.17, 9.61, 0.51], [4.73, 9.06, 0.32], [5.36, 3.69, 4.23], [10.05, 8.46, 3.29], [3.91, 6.0, 0.07], [6.04, 0.27, 7.8], [2.0, 7.99, 0.55], [7.38, 4.56, 5.06], [1.73, 6.73, 8.11], [2.08, 1.0, 5.67], [8.24, 0.93, 0.02], [6.87, 5.32, 9.91], [6.07, 2.63, 7.18], [3.19, 3.16, 5.6], [9.33, 1.75, 7.58], [4.3, 1.08, 5.06], [0.88, 3.13, 7.8], [9.03, 5.89, 1.5]]}}, "density": {"method": "The volume that VASP's r²SCAN+rVV10 gave after the learned potential's quench.", "known_error": "It was 4% from the measured density (root mean square) in 45 oxide glasses and dense films.", "g_per_cm3": 2.48}, "thermal_conductivity": {"method": "Calculated by the harmonic theory of Allen and Feldman, in r²SCAN+rVV10 without spin, by our plane-wave PAW DFT code. That relaxed the cell's atoms again at its volume, to 0.003 eV/Å, and found its force constants by perturbation theory, at 500 eV and Γ. They were interpolated to 4×4×4 wavevectors, with the long-ranged forces of the Born charges. A mode's diffusivity sums its couplings to the others by the heat flux, and we gave that sum's delta function a Gaussian's standard deviation of 1.6 meV, which is four spacings of the lower half of the modes. The modes have Bose–Einstein statistics, and the structure is frozen at every temperature. Anharmonicity, the long free paths of sound waves, any electrons' heat and a film's interfaces are left out.", "known_error": "It usually reads low, and it failed its check on films. For about 55 bulk oxide glasses at room temperature, it gave a median 0.8 of the measured value, and 0.65 to 1.1 for eight in ten. About a quarter of those were measured as diffusivities, which we multiplied by our own heat capacities. For 19 oxide and nitride films the median was 0.8 too, but that range was 0.5 to 1.6, and it predicted the changes between one laboratory's films no better than assuming none. In–Zn and In–Ga–Zn oxides read 0.45 to 0.75, and no oxide of Hf or Zr could be checked. Other temperatures are nearly unchecked, and the cold values can be much lower still, as Si₃N₄'s was at 100 K.", "at_300_k_w_per_m_k": 0.989, "along_x_y_and_z_at_300_k_w_per_m_k": [1.02, 1.03, 0.914], "by_temperature_w_per_m_k": {"100 K": 0.475, "150 K": 0.68, "200 K": 0.82, "250 K": 0.918, "300 K": 0.989, "400 K": 1.08, "500 K": 1.15, "600 K": 1.19}}, "dielectric_response": {"method": "Perturbation theory in r²SCAN+rVV10 by our DFT code, on a shifted 2×2×2 mesh, with the ions' part from the harmonic modes at Γ. One soft mode can dominate that part in a cell.", "known_error": "These weren't themselves checked against measurements. In 356 oxide cells both constants were a median 2% above those of a method in VASP, whose static constant erred by about 25% against measured oxides. That one was 1.6 to 1.8 times too high for five of nine films with much La or Zr, and only 0.4 to 0.6 of the four highest measured constants, those of Nb₂O₅, SrTa₂O₆, LaLuO₃ and a bismuth borate.", "electronic_dielectric_constant": 3.06, "static_dielectric_constant": 8.78, "mean_born_charges_e": {"B": 1.96, "Mg": 2.02, "N": -2.06, "O": -1.8}}, "notes_on_the_results": {"caution": ["In this cell, as last relaxed in r²SCAN+rVV10 by our DFT code, boron has only two neighbours within 2 Å at 2 of 27 sites. The learned potential's fast quench often leaves such atoms, which a real glass needn't have. In r²SCAN+rVV10, cells with them typically have a harmonic mode at 1,800 to 2,100 cm⁻¹, which cells without them lack."]}, "run_times": ["r²SCAN+rVV10 relaxation, perturbation theory with a field and Allen–Feldman sums in our DFT code (102 atoms): 495 s on 16 vCPUs (AMD EPYC)."]}